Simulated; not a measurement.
{"formula": "Ti4CuSnN2", "space_group": "P-6m2", "property": "electric field gradients and quadrupole couplings", "method": {"name": "r²SCAN", "program": "dft", "known_error": "In our tests on 74 crystals, 83 quadrupole couplings of various elements lay typically 10% from the measured ones, and within 25% four times in five, though small ones can be far off."}, "notes": ["The gradients are for atoms at rest. Vzz is the tensor's principal value of largest size. A coupling is the size of eQVzz/h, for the isotope's tabulated quadrupole moment Q (Stone, IAEA, INDC(NDS)-0833, 2021). A site's number counts its element's sites in the structure's order.", "Spin–orbit coupling is left out, which can move the gradients at and beside Sn. In our tests it moved some heavy elements' by next to nothing, and Bi's in Bi₂Se₃ by over half."], "caution": "Some of these results are doubtful; see the notes after them.", "structure": {"cell": {"a": 3.041, "c": 13.272}, "sites": [["Ti", "2g", 0, 0, 0.3253], ["Ti", "2h", "1/3", "2/3", 0.1528], ["Cu", "1a", 0, 0, 0], ["Sn", "1d", "1/3", "2/3", 0.5], ["N", "2i", "2/3", "1/3", 0.2376]], "relaxed_in": "r²SCAN", "starting_structure": "a calculated one from the Open Quantum Materials Database"}, "values": {"sites": {"Ti1": {"Vzz_1e21_V_per_m2": 1.15, "asymmetry": 0.0, "isotope": "49Ti", "quadrupole_coupling_size_MHz": 6.85, "highest_NQR_line_MHz": 1.47}, "Ti2": {"Vzz_1e21_V_per_m2": 1.65, "asymmetry": 0.0, "isotope": "49Ti", "quadrupole_coupling_size_MHz": 9.88, "highest_NQR_line_MHz": 2.12}, "Cu": {"Vzz_1e21_V_per_m2": -6.24, "asymmetry": 0.0, "Vzz_axis": "along c", "isotope": "63Cu", "quadrupole_coupling_size_MHz": 33.2, "highest_NQR_line_MHz": 16.6}, "Sn": {"Vzz_1e21_V_per_m2": -27.3, "asymmetry": 0.0}, "N": {"Vzz_1e21_V_per_m2": -0.16, "asymmetry": 0.0, "isotope": "14N", "quadrupole_coupling_size_MHz": 0.077, "highest_NQR_line_MHz": 0.058}}}, "ground_state": {"method": "r²SCAN", "program": "dft", "energy_above_hull_meV_per_atom": 96, "magnetic_order": "none"}, "notes_on_the_results": {"notes": ["By Löwdin's projections, Cu's d orbitals hold 9.66 electrons, and dxy + dx²−y² − (dxz + dyz)/2 − dz² is +0.04, with z along the axis of Vzz. These counts move charge from anions to cations, so they compare only between sites with like neighbours, and to about 0.03 electron. A positive imbalance makes Vzz more positive, but uneven p orbitals, which aren't counted, often outweigh it.", "At Ti1, Ti2, Sn and N, a coarser mesh of k-points may change the gradient by up to a quarter, or by 0.04 × 10²¹ V/m² where it is small."]}, "run_times": {"this_property": ["r²SCAN single point with electric field gradients (8 atoms, 5,103 k-points): 30 s on 16 vCPUs (Intel Xeon).", "r²SCAN single point with electric field gradients (8 atoms, 2,205 k-points): 53 s on 4 vCPUs (Intel Xeon).", "r²SCAN single point (8 atoms, 1,024 k-points): 60 s on 4 vCPUs (Intel Xeon).", "Together these used 16 vCPU-minutes."]}}